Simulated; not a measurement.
{"formula": "Pd2CuP", "space_group": "Pnma", "property": "plasma frequency and Fermi velocity", "method": {"name": "r²SCAN", "program": "The DFT code and BoltzTraP2 26.3.1", "known_error": "In our tests on 28 metals, its plasma frequencies missed the measured ones by 13% in the median and were mostly too high, most of all in the magnets Fe and FeSn, at 1.7 and 2.6 times the measured."}, "notes": ["BoltzTraP2 interpolated the bands from 1064 irreducible k-points. The sums over the Fermi surface are at 300 K, without spin–orbit coupling. The plasma frequency is Drude's, unscreened. All electrons are taken to have one mean free path λ, which isn't calculated. Correlations that make electrons heavier are left out."], "structure": {"cell": {"a": 6.05, "b": 7.184, "c": 5.154}, "sites": [["Pd", "8d", 0.1633, 0.0557, 0.1803], ["Cu", "4c", 0.001, 0.25, 0.591], ["P", "4c", 0.3726, 0.25, 0.4835]], "relaxed_in": "r²SCAN", "starting_structure": "a calculated one from the Alexandria database"}, "values": {"plasma_frequency_eV": 3.62, "rms_fermi_velocity_1e5_m_per_s": 4.44, "resistivity_times_mean_free_path_1e-16_ohm_m2": 18.0, "lowest_plasma_frequency_eV": 3.02, "highest_plasma_frequency_eV": 3.9, "resistivity_times_mean_free_path_along_best_axis_1e-16_ohm_m2": 16.0, "resistivity_times_mean_free_path_along_worst_axis_1e-16_ohm_m2": 23.4}, "ground_state": {"method": "r²SCAN", "program": "dft", "energy_above_hull_meV_per_atom": 28, "magnetic_order": "none"}, "notes_on_the_results": {"notes": ["The plasma frequency is 3.90 eV along a, 3.86 along c and 3.02 along b, with a root mean square of 3.62. On their own k-mesh, these sums have 0.36 states per eV and atom at the Fermi level.", "The resistivity times λ is 16.0 × 10⁻¹⁶ Ω m² along a, 16.3 along c and 23.4 along b, with a harmonic mean of 18.0."]}, "run_times": {"this_property": ["r²SCAN single point with band energies, 8 runs (16 atoms, 200 k-points): from 10 s (bands at 72 k-points) to 80 s (bands at 320 k-points) on 16 vCPUs, summing to 4.6 min.", "BoltzTraP2, band interpolation and Boltzmann transport, 4 runs (16 atoms, 8 bands): from 4 s (72 irreducible k-points) to 8 s (1,064 irreducible k-points) on 4 vCPUs (Intel Xeon), summing to 22 s.", "Together these used 76 vCPU-minutes."]}}